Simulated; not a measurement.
{"formula": "Rb5ThO5", "space_group": "C2/m", "property": "relaxed structure and formation energy", "method": {"name": "r²SCAN", "program": "our DFT code", "known_error": "On oxides and halides in our tests, it missed measured formation enthalpies by 0.07 eV per atom and volumes by 1% on average. Its competing phases and elements may have used any of our builds. Put on one zero, their energies agreed within 0.13 meV per atom in nine of ten, but about one magnetic run in fifty ended in another state."}, "notes": ["A learned potential took the relaxation's first steps, and DFT finished it. No distortion of lower symmetry was looked for, except any that an order of spins or orbitals brings, so the crystal may be unstable against one.", "The values with spin–orbit coupling rest on a further run, with no atom moved and the spins started along c. All the others leave it out. In our tests on ThN and ThTe, the coupling raised the formation energy by 0.01 eV per atom in our DFT code, but by 0.06 and 0.03 in VASP.", "The hull is built from a list of measured and predicted phases of these elements, in the same method. Most of those were relaxed by a learned potential and then loosely by DFT, which in a few left the potential's cell as it was.", "In our tests the cohesive energies of Th to Cm missed by up to 1 eV per atom.", "The states at the Fermi level are averaged over about 0.1 eV.", "A label such as Rb1 counts that element's sites, in the structure's order.", "The formation energy is relative to bcc Rb, fcc Th and O₂ molecules.", "Our list of phases has no other structure of this formula, so none was compared.", "Thorium has no stable isotope, so this crystal is radioactive.", "r²SCAN can give a metal moments that are too large, or that the real one lacks, and can choose the wrong order."], "caution": "Some of these results are doubtful; see the notes after them.", "structure": {"cell": {"a": 12.953, "b": 5.302, "c": 7.747, "beta": 110.7}, "sites": [["Rb", "2a", 0, 0, 0], ["Rb", "4i", 0.3034, 0, 0.1888], ["Rb", "4i", 0.3289, 0, 0.6642], ["Th", "2c", 0, 0, 0.5], ["O", "2d", 0, 0.5, 0.5], ["O", "4i", 0.128, 0, 0.3685], ["O", "4i", 0.1316, 0, 0.7841]], "relaxed_in": "r²SCAN", "before_relaxation": {"source": "a calculated one from the Alexandria database", "space_group": "C2/m", "cell": {"a": 13.072, "b": 5.389, "c": 7.832, "beta": 109.6}, "sites": [["Rb", "2a", 0, 0, 0], ["Rb", "4i", 0.309, 0, 0.1889], ["Rb", "4i", 0.3266, 0, 0.6574], ["Th", "2c", 0, 0, 0.5], ["O", "2d", 0, 0.5, 0.5], ["O", "4i", 0.1267, 0, 0.3654], ["O", "4i", 0.1308, 0, 0.7771]]}}, "values": {"formation_energy_eV_per_atom": -1.913, "energy_above_hull_meV_per_atom": 78, "cohesive_energy_eV_per_atom": 4.08, "band_gap_eV": 0.0, "states_at_fermi_level_per_eV_per_atom": 0.75, "unenhanced_sommerfeld_coefficient_mJ_per_K2_per_mol_of_atoms": 1.77, "density_g_per_cm3": 4.93, "volume_Å3_per_atom": 22.62, "magnetic_order": "ferromagnetic", "kind_of_order_is_decided_in_this_method": false, "net_moment_μB_per_formula_unit": 1.0, "formation_energy_with_spin_orbit_eV_per_atom": -1.933, "band_gap_with_spin_orbit_eV": 0.0, "dimensions_of_bonding": 3, "is_polar": false, "nearest_neighbours_Å": {"Th–O": 2.23, "Rb–O": 2.74}, "neighbours": {"Rb1": "4 O (2 at 2.75 and 2 at 2.78 Å) [RbO₄, flat, with angles of 69, 111 and 180°]", "Rb2": "5 O at 2.77 to 3.14 Å [distorted RbO₅ square pyramid]", "Rb3": "5 O at 2.74 to 3.01 Å", "Th": "6 O (2 at 2.23, 2 at 2.26 and 2 at 2.65 Å) [ThO₆ octahedron, uneven bonds]", "O1": "2 Th at 2.65 Å and 4 Rb (2 at 2.82 and 2 at 2.92 Å)", "O2 and O3": "1 Th at 2.23 to 2.26 Å and 5 Rb at 2.74 to 3.14 Å"}, "shortest_distances_of_other_pairs_Å": {"Rb–Rb": 3.56, "Rb–Th": 3.87}, "lowest_mixture_of_other_formulas": [{"formula": "Rb2ThO3", "space_group": "C2/m", "share_of_atoms": 0.545, "formation_energy_eV_per_atom": -2.747, "structure_is_by_analogy": true}, {"formula": "Rb2O", "space_group": "Fm-3m", "share_of_atoms": 0.273, "formation_energy_eV_per_atom": -1.059, "structure_is_from": "the Materials Project"}, {"formula": "Rb2O2", "space_group": "Immm", "share_of_atoms": 0.182, "formation_energy_eV_per_atom": -1.125, "structure_is_from": "the Materials Project"}], "energy_above_that_mixture_meV_per_atom": 78}, "notes_on_the_results": {"notes": ["Through its 6 O, Th shares corners with 2 Th (Th–O–Th 180°). That count leaves out Rb.", "The magnetic order is undecided, since the lowest states are too close to rank with confidence.", "Its Fermi level lies about 0.2 eV below a gap of about 1.9 eV, with 1 hole between them for every 11 atoms. The crystal's carriers and moments are those of holes in its anions' p bands. A functional without exact exchange spreads such holes too far, and so can a hybrid on the same symmetric structure. A real crystal would probably trap them, on single anions or in bonds between two, and not be a magnetic metal.", "Its states at the Fermi level have no value with spin–orbit coupling, since the ground state and the further runs with it and without it don't all have the same net moment, which may or may not be the coupling's doing."]}, "run_times": {"relaxation_and_ground_state": ["The learned potential PET-MAD, first guess at the structure, which DFT may not use (11 atoms): 10 s on 4 vCPUs (AMD EPYC).", "Our DFT code, r²SCAN single point, 11 runs (11 atoms): from 14 s (72 k-points, light settings) to 51 s (72 k-points, spin-polarised, light settings) on 4 vCPUs (Intel Xeon), summing to 5.2 min.", "Our DFT code, r²SCAN single point, 25 runs (spin-polarised): from 12 s (22 atoms, 36 k-points, light settings) to 57 s (22 atoms, 200 k-points) on 16 vCPUs (Intel Xeon), summing to 12 min.", "Our DFT code, r²SCAN relaxation, 3 runs (200 k-points, spin-polarised): from 27 s (11 atoms, 5 steps) to 85 s (22 atoms, 6 steps) on 16 vCPUs (Intel Xeon), summing to 3.1 min.", "Our DFT code, r²SCAN single point with band energies, 2 runs (11 atoms, 400 k-points, spin-polarised): 24 s (bands at 282 k-points) and 34 s (bands at 10 k-points) on 16 vCPUs.", "Our DFT code, r²SCAN single point with density of states (11 atoms, 72 k-points, 576-point k-mesh for the density of states, spin-polarised): 14 s on 16 vCPUs (Intel Xeon).", "Our DFT code, r²SCAN+SOC single point with density of states, 2 runs (11 atoms, 72 k-points, 576-point k-mesh for the density of states): 2.9 to 3.2 min each on 16 vCPUs (Intel Xeon).", "Our DFT code, r²SCAN+SOC single point with density of states (11 atoms, 72 k-points, 576-point k-mesh for the density of states): 4.4 min on 32 vCPUs (Intel Xeon).", "Together these used 8.6 vCPU-hours."]}}